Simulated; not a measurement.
{"formula": "Sr2Ca2Bi2S", "space_group": "I4/mmm", "property": "phonon spectrum", "method": {"name": "harmonic phonons by finite displacements in r²SCAN+rVV10", "program": "Our DFT code for the forces and phonopy 4.13 for the interpolation, with our own scripts for the force constants and sums", "known_error": "In our tests of r²SCAN, 11 of 136 crystals with a measured structure had an imaginary mode, and in 7 crystals whose lowest mode was at 20i to 73i cm⁻¹, VASP's lay within 9 cm⁻¹ of it."}, "notes": ["The force constants are from frozen waves at 4 distinct wavevectors, on a superlattice that is at least 10 Å across.", "The LO–TO splitting is from Born charges and ε∞ found by perturbation theory in our DFT code with r²SCAN.", "The optical frequencies at Γ are without the shift of the longitudinal modes.", "The zone's boundary is listed only where a wave doubles the cell.", "The dispersion's lines are in the reciprocal axes of the conventional cell, and run from Γ up to the wave that doubles the primitive cell. A point with * is interpolated, which is least sure for the lowest branches, and can make a real mode imaginary. At ζ = 0 the longitudinal modes have their shift for that direction.", "A negative frequency is an imaginary one.", "Wavevectors q are in the reciprocal axes of the conventional cell.", "The vibrations are calculated without spin–orbit coupling, which can shift them with such heavy atoms.", "The remaining notes are on the crystal's structure and ground state.", "Without spin–orbit coupling, the gap in r²SCAN+rVV10 of a compound of Pb, Bi or Po can be far wider than the real one, as it is in PbTe and Bi₂Te₃.", "With spin–orbit coupling a gap in r²SCAN+rVV10 is usually too narrow, so it needn't be nearer the real one than the gap without."], "caution": "Some of these results are doubtful; see the notes after them.", "values": {"has_imaginary_modes": true, "most_imaginary_frequency_cm-1": -29, "most_imaginary_at": "q = (1/2, 1/2, 0)", "highest_frequency_cm-1": 415, "optical_frequencies_at_gamma_cm-1": [51, 51, 53, 53, 70, 70, 82, 95, 95, 97, 105, 130, 143, 143, 164, 188, 403, 403], "highest_longitudinal_frequency_at_gamma_cm-1": 415, "frequencies_at_zone_boundary_cm-1": {"q = (1/2, 1/2, 0)": [-29, 25, 48, 51, 58, 58, 60, 61, 66, 70, 74, 110, 110, 112, 127, 183, 189, 278, 326, 327, 344], "q = (0, 0, 1)": [29, 29, 42, 42, 56, 56, 67, 68, 68, 68, 93, 96, 96, 97, 144, 144, 147, 166, 213, 403, 403], "q = (1/2, 0, 1/2)": [46, 49, 50, 53, 54, 60, 62, 66, 67, 73, 96, 115, 117, 127, 130, 136, 148, 188, 312, 333, 403]}, "dispersion_cm-1": {"(ζ, 0, 0)": {"ζ = 0": [0, 0, 0, 51, 51, 53, 69, 70, 70, 82, 95, 97, 105, 110, 130, 143, 162, 164, 188, 403, 415], "ζ = 1/4*": [30, 32, 50, 51, 54, 55, 58, 67, 71, 78, 101, 103, 108, 130, 136, 138, 155, 186, 214, 393, 403], "ζ = 1/2*": [44, 48, 50, 55, 55, 60, 60, 65, 72, 73, 94, 115, 116, 126, 130, 141, 145, 188, 313, 333, 404], "ζ = 3/4*": [36, 40, 46, 53, 55, 56, 64, 68, 69, 73, 93, 103, 113, 115, 139, 145, 154, 196, 212, 389, 403], "ζ = 1": [29, 29, 42, 42, 56, 56, 67, 68, 68, 68, 93, 96, 96, 97, 144, 144, 147, 166, 213, 403, 403]}, "(ζ, ζ, 0)": {"ζ = 0": [0, 0, 0, 51, 51, 53, 69, 70, 70, 82, 95, 97, 105, 110, 130, 143, 162, 164, 188, 403, 415], "ζ = 1/8*": [23, 28, 37, 52, 52, 54, 64, 65, 74, 80, 95, 103, 105, 124, 135, 155, 159, 176, 187, 396, 411], "ζ = 1/4*": [40, 46, 51, 53, 53, 54, 56, 62, 74, 77, 78, 104, 110, 128, 143, 159, 187, 197, 224, 377, 398], "ζ = 3/8*": [22, 34, 52, 53, 54, 58, 59, 60, 64, 71, 76, 105, 112, 124, 128, 176, 188, 247, 284, 349, 374], "ζ = 1/2": [-29, 25, 48, 51, 58, 58, 60, 61, 66, 70, 74, 110, 110, 112, 127, 183, 189, 278, 326, 327, 344]}, "(0, 0, ζ)": {"ζ = 0": [0, 0, 0, 51, 51, 53, 53, 70, 70, 82, 95, 95, 97, 122, 130, 143, 143, 166, 214, 403, 403], "ζ = 1/4*": [10, 10, 20, 49, 49, 54, 54, 69, 69, 80, 95, 95, 97, 117, 135, 143, 143, 166, 214, 403, 403], "ζ = 1/2*": [19, 19, 39, 47, 47, 55, 55, 69, 69, 77, 96, 96, 97, 107, 141, 143, 143, 166, 213, 403, 403], "ζ = 3/4*": [26, 26, 44, 44, 56, 56, 56, 68, 68, 73, 96, 96, 97, 98, 144, 144, 145, 166, 213, 403, 403], "ζ = 1": [29, 29, 42, 42, 56, 56, 67, 68, 68, 68, 93, 96, 96, 97, 144, 144, 147, 166, 213, 403, 403]}}, "density_of_states": {"bin_width_cm-1": 25, "percent_of_modes": [1, 13, 34, 6, 11, 10, 5, 6, 1, 1, 1, 1, 1, 2, 2, 3, 3], "percent_imaginary": 0.3}, "mean_frequency_cm-1": null, "zero_point_energy_meV_per_atom": null, "vibrational_entropy_J_per_K_mol_atoms": null, "isochoric_heat_capacity_J_per_K_mol_atoms": null}, "structure": {"cell": {"a": 5.201, "c": 17.346}, "sites": [["Sr", "4e", 0, 0, 0.1738], ["Ca", "4c", 0, 0.5, 0], ["Bi", "4e", 0, 0, 0.3684], ["S", "2a", 0, 0, 0]], "relaxed_in": "r²SCAN+rVV10", "starting_structure": "a calculated one from the Alexandria database"}, "ground_state": {"method": "r²SCAN+rVV10", "program": "our DFT code", "energy_above_hull_meV_per_atom": 0, "magnetic_order": "none"}, "notes_on_the_results": {"notes": ["There are imaginary modes at 1 of the 4 wavevectors that were calculated. The lowest calculated mode is 29i cm⁻¹ at q = (1/2, 1/2, 0). It has 100% of its kinetic energy on Ca, and moves the atoms mostly perpendicular to c. Ca moves furthest. So the crystal would distort at 0 K, unless zero-point motion prevents it. Heat can make such a structure stable, which harmonic phonons can't show.", "The sums over the modes don't count as values, since they need every mode to be real. With every imaginary mode, which is 0.3% of all, taken as a real one of the same size, the sums over the zone give a mean frequency of 127 cm⁻¹, a zero-point energy of 23.5 meV per atom, and at 298 K an entropy of 44.3 and a heat capacity of 23.8 J/(K·mol of atoms)."]}, "run_times": {"this_property": ["Our DFT code, r²SCAN+rVV10 single point (7 atoms, 144 k-points): 24 s on 4 vCPUs (AMD EPYC).", "Our DFT code, r²SCAN+rVV10 single point, 24 runs: from 11 s (7 atoms, 144 k-points) to 26 s (14 atoms, 72 k-points) on 16 vCPUs (AMD EPYC), summing to 6.5 min.", "Our DFT code, r²SCAN DFPT permittivity and Born charges with their ground state (7 atoms, 100 k-points, 8×8×8 k-mesh for the density and further k-points of its own for the field's response): 34 s on 16 vCPUs (AMD EPYC).", "phonopy, phonon spectrum and thermal properties from given force constants (7 atoms): 2 s on 4 vCPUs (AMD EPYC).", "phonopy, phonon density of states from given force constants (7 atoms): 2 s on 4 vCPUs (AMD EPYC).", "phonopy, phonon dispersion from given force constants (7 atoms): 2 s on 4 vCPUs (AMD EPYC).", "Together these used 1.9 vCPU-hours."]}}